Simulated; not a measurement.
{"formula": "Ca3BiO6", "space_group": "R-3", "property": "magnetic ground state among collinear orders", "method": {"name": "r²SCAN", "program": "dft", "known_error": "On oxides and halides that come out as metals without a U in our tests, it told rightly whether a magnet has a net moment or is an antiferromagnet in 25 of 44, and gave moments to 32 of 38 that have no magnetic order. Its competing phases and elements may have used one too. Put on one zero, their energies agreed within 0.13 meV per atom in nine of ten, but about one magnetic run in fifty ended in another state."}, "notes": ["The moments are spins alone, and a site's is that within a sphere whose radius is about 0.4 of its atom's shortest bond.", "A label such as O1 counts that element's sites, in the structure's order.", "The values with spin–orbit coupling rest on a further run, with no atom moved and the spins started along c. All the others leave it out.", "Without a U, r²SCAN can turn an insulating oxide or halide with moments into a metal.", "r²SCAN can give a metal moments that are too large, or that the real one lacks, and can choose the wrong order."], "caution": "Some of these results are doubtful; see the notes after them.", "values": {"magnetic_order": "ferromagnetic", "kind_of_order_is_decided_in_this_method": true, "net_moment_μB_per_formula_unit": 1.0, "magnetisation_T": 0.077, "site_moments_μB": {"O1": 0.15, "O2": 0.17}, "spin_polarisation_at_fermi_level_percent": -100, "whole_band_gap_of_the_insulating_spin_eV": 2.92, "with_spin_orbit": {"sizes_of_spin_moments_μB": {"O": 0.16}, "net_spin_moment_μB_per_formula_unit": 1.0}, "without_it_on_the_same_k_points": {"sizes_of_spin_moments_μB": {"O": 0.16}, "net_spin_moment_μB_per_formula_unit": 1.0}, "list_of_orders": [{"order": "parallel spins", "energy_meV_per_magnetic_atom": 0}, {"order": "parallel spins on O2 with O1 opposed (0.2 μB on only half of the O)", "energy_meV_per_magnetic_atom": 4.3}, {"order": "no moments", "energy_meV_per_magnetic_atom": 11.0}]}, "structure": {"cell": {"a": 9.63, "c": 11.329}, "sites": [["Ca", "18f", 0.0385, 0.2675, 0.2084], ["Bi", "3a", 0, 0, 0], ["Bi", "3b", 0, 0, 0.5], ["O", "18f", 0.0268, 0.1816, 0.8844], ["O", "18f", 0.0286, 0.2007, 0.4046]], "relaxed_in": "r²SCAN", "starting_structure": "a calculated one from the Alexandria database"}, "ground_state": {"method": "r²SCAN", "program": "dft", "energy_above_hull_meV_per_atom": 86}, "notes_on_the_results": {"notes": ["By their coarse meshes of k-points, the list's energies can be several meV off.", "The polarisation is averaged over about 0.1 eV, and is negative since it favours the minority spin.", "This is the lowest state found from 12 collinear starts. The list's distances and energies, per O, are from rougher runs with fewer k-points, on the structure relaxed from parallel spins. With the full k-points, and relaxed only where that promised a gain, the best other state lies 11.0 meV per O higher.", "It is a half-metal, with its gap in the majority spin."]}}